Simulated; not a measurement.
{"formula": "Ag2GeTeO6", "space_group": "P-31c", "property": "electric field gradients and quadrupole couplings", "method": {"name": "r²SCAN", "program": "dft", "known_error": "In our tests on 74 crystals, 83 quadrupole couplings of various elements lay typically 10% from the measured ones, and within 25% four times in five, though small ones can be far off."}, "notes": ["The gradients are for atoms at rest. Vzz is the tensor's principal value of largest size. A coupling is the size of eQVzz/h, for the isotope's tabulated quadrupole moment Q (Stone, IAEA, INDC(NDS)-0833, 2021).", "Spin–orbit coupling is left out, which can move the gradients at and beside Te. In our tests it moved some heavy elements' by next to nothing, and Bi's in Bi₂Se₃ by over half.", "The remaining notes are on the crystal's structure and ground state.", "r²SCAN puts Cu's and Ag's filled d levels too high, so such a compound's gap is typically 0.8 to 1.5 eV too narrow, and can close."], "caution": "Some of these results are doubtful; see the notes after them.", "values": {"sites": {"Ag": {"Vzz_1e21_V_per_m2": -2.1, "asymmetry": 0.0}, "Ge": {"Vzz_1e21_V_per_m2": 1.18, "asymmetry": 0.0, "isotope": "73Ge", "quadrupole_coupling_size_MHz": 5.57, "highest_NQR_line_MHz": 0.929}, "Te": {"Vzz_1e21_V_per_m2": 3.35, "asymmetry": 0.0}, "O": {"Vzz_1e21_V_per_m2": 10.1, "asymmetry": 0.99, "isotope": "17O", "quadrupole_coupling_size_MHz": 6.26, "highest_NQR_line_MHz": 1.66}}}, "structure": {"cell": {"a": 5.117, "c": 11.317}, "sites": [["Ag", "4f", "1/3", "2/3", 0.535], ["Ge", "2c", "1/3", "2/3", 0.25], ["Te", "2a", 0, 0, 0.25], ["O", "12i", 0.0539, 0.3393, 0.1545]], "relaxed_in": "r²SCAN", "starting_structure": "a guess, made by putting other elements into another crystal's structure, and relaxing or resizing it with learned potentials"}, "ground_state": {"method": "r²SCAN", "program": "dft", "energy_above_hull_meV_per_atom": 0, "magnetic_order": "none"}, "notes_on_the_results": {"notes": ["By Löwdin's projections, O's p orbital along the axis of Vzz holds 1.50 electrons, and the two across it 1.78 each on average. These counts move charge from anions to cations, so they compare only between sites with like neighbours, and to about 0.03 electron. In our tests such counts followed large changes of a gradient, but not always those of about 10%.", "Where the asymmetry is near 1, Vzz's sign and axis say little."]}, "run_times": {"this_property": ["r²SCAN single point with electric field gradients (20 atoms, 256 k-points): 24 s on 4 vCPUs (AMD EPYC).", "r²SCAN single point (20 atoms, 256 k-points): 33 s on 4 vCPUs (AMD EPYC).", "Together these used 3.8 vCPU-minutes."]}}